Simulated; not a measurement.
{"formula": "BaTiO3", "space_group": "P4mm", "property": "a dopant's or impurity's charge states, levels and formation energy", "of": {"defect": "Si on Ti's site"}, "series": ["Guests on Ti's site in BaTiO3 (P4mm)", "Si on Ti's site in different crystals"], "results": {"r²SCAN": {"method": {"name": "r²SCAN supercell at one k-point, searched from several starting structures in PBEsol, corrected for its size, and set against HSE06's band edges, with the energies of the states that are stable or nearly so from a larger supercell of 130 atoms", "program": "VASP 6.6.1 for the supercells and the alignment of the band edges, and our DFT code for the host's permittivities, gap in HSE06 and competing phases, with our own scripts for the search, the relaxations and the size correction", "known_error": "As it's run here, against 16 measured levels of s and p elements on a site (12 in Si or Ge), this method was 0.09 eV off on average, or 7% of the gap (34% at worst), where guessing mid-gap is 31% off. That passed our mark. It gave no value for 2 more. The tests of the method as it's run here weren't blind: the calculation, and our rules for which values count, were refined after results on those cases had been seen, though nothing was fitted to them. Localised holes have come out as much as 0.8 eV too deep, which for Zn in Ga₂O₃ was 108% of the measured depth. Formation energies were checked only for 8 interstitial 3d metals in Si, and were 0.43 eV (16%) from measured ones on average, and mostly too low.", "formation_energies": "They are VASP's, all lowered by 0.02 eV, which is our DFT code's difference from it on single points at a charge of 0, each with its own elements. That is because VASP's PAW files here are lighter."}, "values": {"host_band_gap_in_HSE06_eV": 3.31, "stable_charges": [2, 1, 0], "transition_levels": [{"charges": "+2/+1", "above_valence_band_eV": null, "below_conduction_band_eV": null}, {"charges": "+1/0", "rests_on": "the carrier's orbital in the distorted cell without it, which avoids self-interaction", "above_valence_band_eV": 0.86, "below_conduction_band_eV": 2.45, "kind": "hole localised at the defect"}], "formation_energy_with_fermi_level_at_valence_band_top_eV": {"+2": 0.18, "+1": 0.75, "0": 1.61}, "formation_energy_with_fermi_level_in_mid_gap_eV": 1.61, "growth_for_these_energies": {"favours_the_defect": "most", "chemical_potentials_from_elements_at_0_K_eV": {"Si": -7.38, "Ti": -8.22}, "in_equilibrium_with": ["solid BaSiO₃ from the Materials Project"]}, "unpaired_electrons": {"+2": 0, "+1": 1, "0": 0}, "capture_of_a_carrier": {"charge_before": 1, "captures": "electron", "zero_phonon_line_eV": 2.45, "relaxation_energy_eV": 1.35, "mean_phonon_energy_meV": 52, "huang_rhys_factor": 25.8, "classical_barrier_to_nonradiative_capture_eV": 0.22, "emission_peak_if_radiative_eV": 1.1, "emission_width_at_300_K_eV": 0.71}, "further_charges_may_be_stable": true}, "bader_charges": {"method": "Bader's partition of r²SCAN's density in our DFT code, on VASP's structures and spins, in units of e. They are usually much smaller than formal charges.", "by_the_cell's_charge": {"+2": {"guest": 3.32, "atom_that_it_replaces": 2.3, "nearest_neighbours": [{"element": "O", "count": 5, "mean_charge": -1.28, "in_the_perfect_crystal": -1.3}]}, "0": {"guest": 3.27, "atom_that_it_replaces": 2.3, "nearest_neighbours": [{"element": "O", "count": 4, "mean_charge": -1.57, "in_the_perfect_crystal": -1.29}]}}}, "second_code": {"method": "Our DFT code repeated the stable states in r²SCAN as single points on VASP's structures and spins, with its own PAW files and its own energies of the elements. It then searched each for a lower electronic state, with the spin free and the atoms held. The structures, the band edges, any change in a larger supercell and any hydrogen-like estimate are taken from the first calculation, so those aren't checked. For a localised carrier only the closed shell at its structure was repeated, since its energy is taken from that.", "levels_above_valence_band": {"(+1/0)": {"VASP_eV": 0.86, "dft_eV": 0.82, "difference_as_percent_of_the_gap": -1.2}}, "formation_energy_from_the_elements_in_mid_gap": {"VASP_eV": 2.47, "dft_eV": 2.45, "difference_as_percent": -0.8}, "search_by_charge": {"+2": "It found no state more than 0.05 eV lower.", "0": "It found no state more than 0.05 eV lower."}}}, "HSE06": {"method": {"name": "HSE06 supercell at one k-point, with the atoms relaxed from where r²SCAN left them after a search in PBEsol, and corrected for its size, with r²SCAN's changes of energy in a larger supercell of 130 atoms", "program": "Our DFT code, after the semilocal runs in VASP 6.6.1, with our own scripts for the search, the relaxations and the size correction", "known_error": "As it's run here, against 18 measured levels of s and p elements on a site (13 in Si or Ge), this method was 0.08 eV off on average, or 9% of the gap (36% at worst), and mostly too high, where guessing mid-gap is 32% off. That passed our mark. The tests of the method as it's run here weren't blind: the calculation, and our rules for which values count, were refined after results on those cases had been seen, though nothing was fitted to them. It usually binds a localised hole less deeply than the study in r²SCAN does."}, "values": {"host_band_gap_eV": 3.35, "stable_charges": [2, 0], "transition_levels": [{"charges": "+2/0", "above_valence_band_eV": 0.76, "below_conduction_band_eV": 2.59}], "further_charges_may_be_stable": true}}, "DD-RSH-CAM": {"method": {"name": "DD-RSH-CAM supercell at one k-point, with the atoms relaxed from where r²SCAN left them after a search in PBEsol, and corrected for its size, with r²SCAN's changes of energy in a larger supercell of 130 atoms", "program": "Our DFT code, after the semilocal runs in VASP 6.6.1, with our own scripts for the search, the relaxations and the size correction", "known_error": "As it's run here, against 16 measured levels of s and p elements on a site (13 in Si or Ge), this method was 0.10 eV off on average, or 10% of the gap (42% at worst), and mostly too high, where guessing mid-gap is 31% off. That passed our mark. It gave no value for 2 more. The tests of the method as it's run here weren't blind: the calculation, and our rules for which values count, were refined after results on those cases had been seen, though nothing was fitted to them. Localised holes have come out over 1 eV too deep, which for Li in MgO is over 150% of the measured depth."}, "values": {"host_band_gap_eV": 4.31, "stable_charges": [2, 0], "transition_levels": [{"charges": "+2/0", "above_valence_band_eV": 1.31, "below_conduction_band_eV": 3.01}], "further_charges_may_be_stable": true}}}, "formation_energy_from_the_elements_in_mid_gap": {"about": "The guest comes from its element at 0 K, and any atom that it replaces returns to its own, so no compound limits their chemical potentials. The Fermi level is in the middle of HSE06's gap, and each method has its own lowest charge there. The elements have r²SCAN's structures and magnetic orders in each method, but for weak moments and moves worth under 0.05 eV, and any change that r²SCAN found in a larger supercell is added in each. Unless it's noted otherwise, the r²SCAN and rev-vdW-DF2 values are VASP's, shifted by our DFT code's difference from it on single points in r²SCAN. The HSE06 value comes from the same code and supercells as its levels, with no dispersion forces. The rev-vdW-DF2 value comes from single points in VASP on r²SCAN's structures and spins, at each charge within 0.5 eV of the lowest in r²SCAN. HSE06's and rev-vdW-DF2's formation energies haven't been checked against measurements. HSE06's value rests on elemental Ti, and a hybrid is poorly suited to a metal with partly filled d bands.", "r²SCAN": {"program": "VASP, shifted towards our DFT code", "charge": 0, "energy_eV": 2.45}, "HSE06": {"program": "our DFT code", "charge": 0, "energy_eV": 2.23, "by_charge_with_fermi_level_at_valence_band_top_eV": {"+2": 0.71, "0": 2.23}}, "rev-vdW-DF2": {"program": "VASP, shifted towards our DFT code", "charge": 0, "energy_eV": 2.44}, "agreement": {"on_the_sign": "they agree", "spread_eV": 0.22, "spread_as_percent_of_the_mean_size": 9}}, "explaining_quantities": {"about": "These are for the first supercell, and the charges that came out stable, except those whose energy is only an estimate. Each functional relaxes from the last one's structure, and stops once it's predicted to gain under 8 meV more (16 in r²SCAN, after its first step), so distances may be a few hundredths of an Å off its own minimum, or still the last one's. One k-point can split bonds that should be equal, by as much as 6% for a soft centre in a narrow gap, and so a splitting of that size doesn't show a real distortion. A guest's move off its site may be false too. Orbitals are Kohn–Sham ones at the supercell's one k-point, which misses the band edges, and count from that functional's own valence-band top with no correction for the cell's charge, so they aren't transition levels. The nearest atoms needn't all be bonded.", "host_band_edges_on_r²SCAN's_structure_with_the_mean_potentials_aligned": {"r²SCAN": {"valence_band_top_eV": 0.0, "conduction_band_bottom_eV": 2.18}, "HSE06": {"valence_band_top_eV": -0.72, "conduction_band_bottom_eV": 2.58}}, "r²SCAN": {"moments_and_shares": "within VASP's atomic spheres", "nearest_atoms_of_the_replaced_atom_Å": {"O": [1.85, 1.99, 1.99, 1.99, 2.0, 2.27]}, "by_charge": {"+2": {"nearest_atoms_Å": {"O": [1.66, 1.67, 1.78, 1.8, 2.75]}, "guest_off_its_site_Å": 0.47, "largest_move_of_a_host_atom_Å": 0.69, "the_cell's_moment_μB": 0, "highest_filled_orbital": {"eV": -0.28, "percent_on_the_guest": 0}, "lowest_empty_orbital": {"eV": 2.56, "percent_on_the_guest": 0}}, "+1": {"nearest_atoms_Å": {"O": [1.7, 1.75, 1.75, 1.78, 1.78, 2.68]}, "guest_off_its_site_Å": 0.27, "largest_move_of_a_host_atom_Å": 0.37, "percent_of_the_trapped_carrier_on_the_guest": 0}, "0": {"nearest_atoms_Å": {"O": [1.67, 1.67, 1.67, 1.69, 2.52]}, "guest_off_its_site_Å": 0.41, "largest_move_of_a_host_atom_Å": 0.41, "the_cell's_moment_μB": 0, "highest_filled_orbital": {"eV": -0.16, "percent_on_the_guest": 0}, "lowest_empty_orbital": {"eV": 2.66, "percent_on_the_guest": 0}}}}, "HSE06": {"moments_and_shares": "Hirshfeld's and Voronoi's, in our DFT code", "nearest_atoms_of_the_replaced_atom_Å": {"O": [1.8, 1.98, 1.99, 2.0, 2.0]}, "by_charge": {"+2": {"nearest_atoms_Å": {"O": [1.67, 1.78, 1.81]}, "guest_off_its_site_Å": 0.49, "largest_move_of_a_host_atom_Å": 0.7, "the_cell's_moment_μB": 0, "highest_filled_orbital": {"eV": -0.38, "percent_on_the_guest": 0}, "lowest_empty_orbital": {"eV": 3.92, "percent_on_the_guest": 0}}, "0": {"nearest_atoms_Å": {"O": [1.67, 1.68, 2.67]}, "guest_off_its_site_Å": 0.45, "largest_move_of_a_host_atom_Å": 0.45, "the_cell's_moment_μB": 0, "highest_filled_orbital": {"eV": -0.25, "percent_on_the_guest": 0}, "lowest_empty_orbital": {"eV": 3.95, "percent_on_the_guest": 0}}}}, "DD-RSH-CAM": {"moments_and_shares": "Hirshfeld's and Voronoi's, in our DFT code", "nearest_atoms_of_the_replaced_atom_Å": {"O": [1.78, 1.98, 1.99, 2.0, 2.01]}, "by_charge": {"+2": {"nearest_atoms_Å": {"O": [1.64, 1.66, 1.76, 1.8]}, "guest_off_its_site_Å": 0.52, "largest_move_of_a_host_atom_Å": 0.72, "the_cell's_moment_μB": 0, "highest_filled_orbital": {"eV": -0.38, "percent_on_the_guest": 0}, "lowest_empty_orbital": {"eV": 4.91, "percent_on_the_guest": 0}}, "0": {"nearest_atoms_Å": {"O": [1.63, 1.63, 1.66, 1.67, 2.75]}, "guest_off_its_site_Å": 0.5, "largest_move_of_a_host_atom_Å": 0.49, "the_cell's_moment_μB": 0, "highest_filled_orbital": {"eV": -0.27, "percent_on_the_guest": 0}, "lowest_empty_orbital": {"eV": 4.95, "percent_on_the_guest": 0}}}}}, "structure": {"host": {"relaxed_in": "r²SCAN", "relaxed_by": "our DFT code", "cell": {"a": 3.972, "c": 4.113}, "sites": [["Ba", "1a", 0, 0, 0], ["Ti", "1b", 0.5, 0.5, 0.4818], ["O", "1b", 0.5, 0.5, 0.0394], ["O", "2c", 0.5, 0, 0.5223]], "starting_structure": "a measured one from the Crystallography Open Database"}, "defect_in_r²SCAN": {"supercell_vectors_Å": [[-3.972, -7.944, -4.113], [3.972, -7.944, 4.113], [-7.944, 3.972, 4.113]], "the_16_nearest_atoms_from_the_guest_by_charge_Å": {"+2": [["O", -0.16, -0.15, -1.64], ["O", 1.6, -0.23, 0.36], ["O", -0.24, 1.61, 0.36], ["O", -1.63, -0.56, 0.45], ["O", -0.54, -1.67, 0.44], ["O", -0.21, -0.21, 2.74], ["Ba", 1.78, 1.78, -1.77], ["Ba", 1.73, -2.24, -1.7], ["Ba", -2.25, 1.73, -1.71], ["Ba", 1.71, 1.7, 2.42], ["Ba", -2.25, -2.26, -1.69], ["Ba", 1.68, -2.2, 2.41], ["Ba", -2.19, 1.7, 2.43], ["Ti", -0.31, 3.73, 0.25], ["Ti", 3.77, -0.26, 0.26], ["Ti", -0.3, -0.27, -3.78]], "+1": [["O", -0.04, -0.03, -1.7], ["O", -0.11, -1.72, 0.33], ["O", -1.72, -0.11, 0.34], ["O", 1.75, -0.06, 0.3], ["O", -0.06, 1.75, 0.3], ["O", -0.06, -0.06, 2.67], ["Ba", 1.9, 1.9, -1.78], ["Ba", 1.88, -2.07, -1.75], ["Ba", -2.09, 1.88, -1.75], ["Ba", -2.07, -2.07, -1.72], ["Ba", 1.85, 1.85, 2.35], ["Ba", 1.84, -2.04, 2.34], ["Ba", -2.04, 1.86, 2.36], ["Ba", -2.05, -2.04, 2.37], ["Ti", -0.14, -0.1, -3.84], ["Ti", -0.14, 3.86, 0.21]], "0": [["O", -1.59, -0.32, 0.39], ["O", 0.0, -0.24, -1.65], ["O", 1.59, -0.32, 0.38], ["O", 0.01, 1.67, 0.31], ["O", 0.0, -2.5, 0.35], ["O", 0.01, -0.29, 2.7], ["Ba", 2.02, 1.7, -1.74], ["Ba", -2.02, 1.69, -1.76], ["Ba", -1.95, -2.26, -1.69], ["Ba", 1.96, -2.26, -1.68], ["Ba", 1.96, 1.63, 2.36], ["Ba", -1.94, 1.64, 2.37], ["Ti", -0.06, 3.72, 0.22], ["Ba", 1.91, -2.26, 2.32], ["Ba", -1.9, -2.26, 2.34], ["Ti", -0.02, -0.29, -3.85]]}}}, "notes": {"on all the methods": ["By its imaginary polar vibration the perfect crystal would distort at 0 K, and these numbers are for the undistorted form.", "Charges from +2 to −2 were calculated, in a supercell of 60 atoms whose images lie 9.8 Å apart. There, at one mean-value k-point, away from Γ, VASP relaxed 60 defect structures with PBEsol, and then, with r²SCAN, the best at each charge that the defect held. A relaxation stops, often at its first step in the second functional, once it is predicted to gain under 4 meV more in the first or 8 meV in the second (16 after its first step), and that gain is counted. One that runs out of steps may have up to 50 meV left. The size correction (after Kumagai and Oba) uses a static permittivity taken as 21 to over 200 by axis. In our DFT code's perturbation theory with r²SCAN a polar vibration is imaginary, at 130i cm⁻¹, so the crystal has no static permittivity of its own, and that vibration is taken as real and very soft. Of the structures in PBEsol, 36 began from random distortions, at charges of +2, +1 and 0, and one of these came to no usable end. Where PBEsol left other forms near the best there, the lowest few were relaxed in r²SCAN too. Last, two in PBEsol began from the best structure of a nearby charge. That stage, with its finds carried to nearby charges, lowered the first supercell's own state by 0.29 eV at 0.", "The search didn't go past a charge of +2, at which two O are bonded to each other. Such a state can often take a further hole, so a higher charge may be stable.", "An electron that might trap itself beside it wasn't sought.", "This Si has no valence electron left to give once the defect's charge is 0, so at +2 the further holes are on the host's atoms.", "Only the nearest neighbours are listed, so longer bonds may be left out.", "Every value leaves out spin–orbit coupling, which in r²SCAN hardly changes the host's gap.", "The host was relaxed with its symmetry kept. On a coarser k-mesh that both codes took, VASP's gap with the supercell's PAW files differs from our DFT code's in HSE06 by −0.095 eV (−2.9%), and in DD-RSH-CAM by −0.104 eV (−2.4%). The conduction-band bottom is set by our DFT code's gap, so depths below it from VASP's cells would change by as much against VASP's own.", "DD-RSH-CAM's share of exact exchange comes from the electronic permittivity in r²SCAN, and wasn't made self-consistent. Fitted to the screening in the random-phase approximation on r²SCAN's bands, its inverse range is 1.45 Å⁻¹.", "The search can still miss a lower structure. In 91 settled defects of a random sample, twelve further random starting structures at each charge that they held lowered the least energy at some Fermi level by over 0.1 eV in 11, in r²SCAN's first supercell. The median of those falls was 0.4 eV (17% of the gap), and the largest 1.9 eV. Counting unstable charges too, 27 of 424 states fell by over 0.1 eV. This record's values include no such further random structures.", "At a charge of 0, the stage with random starts replaced the search's earlier state, for a gain of under 0.5 eV. That earlier state didn't go on to any larger supercell or hybrid, where it could be the lower. ", "To scale any error here, 0.1 eV is 3% of this crystal's gap in HSE06. The tests and other runs of ours that the methods' notes cite mostly used earlier builds of the programs."], "on r²SCAN": ["Aligned by the mean electrostatic potential, HSE06's valence-band top lies 0.73 eV below r²SCAN's, and its conduction-band bottom 0.40 eV above r²SCAN's, whose gap is 2.18 eV with the supercell's settings. Unless it is said below, a deep level stays put while those edges move, so its depth changes by that edge's shift.", "With r²SCAN, VASP also relaxed the states that are stable or nearly so in a larger supercell, of 130 atoms whose images lie 12.6 Å apart, and corrected them likewise. That changed their energies by +0.15 eV at +2, +0.04 eV at +1, +0.03 eV at +1 with the hole trapped and +0.05 eV at 0. The results include those changes, while the structures and the relaxation that follows a capture are the first cell's. Any other charge takes the change of the nearest one that was repeated without a trapped carrier. Counting from the valence-band top, the first cell alone gave (+2/+1) at 0.68 eV; (+1/0) at 0.84 eV.", "The level (+2/+1) isn't settled, since if the localised hole comes out too deep, it comes out too near the valence band. The crossing (+2/0) doesn't depend on that, and lies 0.71 eV above the valence-band top. At the level (+1/0) the hole is localised on a pair of O that were 2.70 Å apart. Its energy is taken from the orbital that it empties, in the distorted cell with that orbital filled, since r²SCAN would spread it out, and moves with the valence-band top from r²SCAN to HSE06.", "At a charge of 0, it has 4 O at 1.67 to 1.69 Å, where Ti had 5 O at 1.82 to 1.99 Å (of which 1 O is now 2.52 Å away), and lies 0.4 Å off the site. At a charge of +1 the defect has the localised hole. It is shared by two O, which close from 2.70 to 2.27 Å and hold 41% of its orbital each. A bond forms between one O and one Si, which close from 2.52 to 1.75 Å.", "At a charge of +1 the defect can capture an electron from the conduction-band bottom, which frees 2.45 eV. The atoms then move, by 3.9 amu^½ Å in mass-weighted distance, and give 1.35 eV to phonons, so the emission peaks at 1.10 eV. Of that relaxation, 0.35 eV is the correction for the cell's size, mostly for the ions' polarisation beyond it. The motion and its forces are only those within the cell. By the forces that set off that motion, the phonons' mean energy is 52 meV, and so the Huang–Rhys factor is 26. That makes the band 0.62 eV wide at half its height in the cold, and 0.71 eV at 300 K. The two states' parabolas cross 0.22 eV up, which is the classical barrier to capture without light. Any error in HSE06's gap passes into these energies. Stiff modes rule the phonons' mean energy, so the Huang–Rhys factor is a lower bound. In our tests of an earlier version of this method in GaN, emission peaks were 0.15 to 0.9 eV too low, or 4 to 26% of its gap.", "By this method a hole also traps itself in the perfect crystal, by perhaps 0.20 eV, so no more than the rest of its depth binds it to the defect.", "These numbers aren't settled, and are only for information. Counted from the valence-band top, the runs put the level (+2/+1) at 0.56 eV.", "O₂ is taken as no richer than at 1000 K and 1 bar, and all else is at 0 K.", "The charge +1 is stable by only 0.15 eV, which is within this method's error, so it may not be stable at all. In such a compound of Ti, HSE06's gap may be too wide as well as too narrow, and the levels' depths err with it. The edges' error also passes into the formation energies of charged states, and of those with a shallow or localised carrier.", "At a charge of +2, some of the holes are in a bond between the host's own O atoms. In r²SCAN the lowest such bond that we found in the perfect crystal, calculated likewise, has its own level (+2/0) 0.19 eV above the valence-band top.", "The chemical potentials rest on energies at 0 K in r²SCAN, by our DFT code, of the elements, the host and any competing phases, each relaxed within its symmetry and searched for lower magnetic states in small cells. Those phases were picked from lists of known and predicted crystals by earlier calculations and learned potentials' estimates, so one may have been missed. Unmeasured cells that seem to be only the host with a little of the guest weren't counted.", "The formation energy depends only on the difference between the two chemical potentials, and other pairs may give the same.", "Between the charges +2 and 0 this Si's Bader charge changes by only 0.05 e, so the carriers that make that difference probably lie mostly on the host's atoms."], "on HSE06": ["Our DFT code then relaxed the perfect cell and four of the defect's structures in HSE06, on the same lattice. The perfect cell's atoms moved by up to 0.03 Å, which gained 0.16 eV, and the defect's structures were given the same moves beforehand. The valence-band top and the gap of 3.35 eV are HSE06's by our DFT code for the crystal's own cell, whose atoms were relaxed likewise, but on a k-mesh and with its symmetry kept. That widened the gap by 0.04 eV.", "At each structure's end our DFT code searched for a lower electronic state, with the net spin free. The atoms were held in that search, so it can miss a state that is lower only once they have moved. For the states that count it found none more than 0.03 eV lower.", "With r²SCAN, VASP also relaxed the states that are stable or nearly so in a larger supercell, of 130 atoms whose images lie 12.6 Å apart, and corrected them likewise. That changed their energies by +0.15 eV at +2, +0.03 eV at +1 and +0.05 eV at 0. HSE06 wasn't run in that cell, and its energies at those charges are given the same changes. Any other charge takes the change of the nearest one that was repeated without a trapped carrier. Where its own hole is spread and not trapped, that state takes the change of the one without it.", "As the Fermi level rises through the gap, the defect's charge goes from +2 to 0. (+2/0) lies 0.76 eV above the valence-band top and 2.59 eV below the conduction-band bottom. It takes more than one electron at once (negative U), and there the charge +1 lies 0.24 eV higher. No negative state was found to be stable in the gap.", "Counting from the valence-band top, the study from r²SCAN's energies, in HSE06's gap of 3.31 eV on r²SCAN's structure, has (+2/+1) unsettled at 0.56 eV; (+1/0) at 0.86 eV. That study's energy at a charge of +1 isn't plain r²SCAN's, whose self-interaction tends to spread a carrier. The trapped hole's energy is taken from its orbital, as calculated in the same structure without that carrier.", "The defect's own relaxation in HSE06 gained 0.14 eV at +2, 0.10 eV at +1 and 0.14 eV at 0. With self-interaction taken out, the study in r²SCAN traps a hole 0.86 eV from the valence-band top, at a charge of +1. Methods can differ by half an eV or more on such a carrier, even on one structure.", "The following capture's numbers are only for information, and aren't settled, since one of its two states isn't counted as stable. At a charge of +2 the defect can capture an electron from the conduction-band bottom, which frees 2.35 eV. Its luminescence isn't settled, since with the atoms held the charge of +1 didn't stay on the defect, so these numbers are only for information. Of that relaxation, 0.17 eV is the correction for the cell's size, mostly for the ions' polarisation beyond it. The motion and its forces are only those within the cell. By the forces that set off that motion, the phonons' mean energy is 13 meV, and so the Huang–Rhys factor is 203. The two states' parabolas cross 0.01 eV up, which is the classical barrier to capture without light. Any error in HSE06's gap passes into these energies. This capture is at the level (+2/+1), 1.00 eV above the valence-band top and 2.35 eV below the conduction-band bottom. That isn't among the levels above, since the state at a charge of +1 misses being stable by 0.24 eV where it comes nearest. In that state, with one unpaired electron and 89% of the atoms' spin on two O, it has 5 O at 1.69 to 1.76 Å, where Ti had 5 O at 1.77 to 2.00 Å, and lies 0.3 Å off the site.", "In the study in r²SCAN, but for the move of the valence-band top to HSE06's, the last hole at a charge of +2 is bound hardly more deeply, if at all, than one that traps itself in the perfect crystal, which gains perhaps 0.20 eV with its self-interaction avoided. So it may belong or pass to the host, and that charge may not be stable. In such a compound of Ti, HSE06's gap may be too wide as well as too narrow, and the levels' depths err with it.", "At a charge of +2, some of the holes are in a bond between the host's own O atoms. In HSE06 the lowest such bond that we found in the perfect crystal, calculated likewise, has its own level (+2/0) 0.46 eV above the valence-band top. To move two of the defect's holes into one far away would cost 0.59 eV at +2."], "on DD-RSH-CAM": ["Our DFT code then relaxed the perfect cell and four of the defect's structures in DD-RSH-CAM, on the same lattice. The perfect cell's atoms moved by up to 0.04 Å, which gained 0.24 eV, and the defect's structures were given the same moves beforehand. The valence-band top and the gap of 4.31 eV are DD-RSH-CAM's by our DFT code for the crystal's own cell, whose atoms were relaxed likewise, but on a k-mesh and with its symmetry kept. That widened the gap by 0.05 eV. DD-RSH-CAM's share of exact exchange falls from 100% at short range to 18% at long range, which is the inverse of the crystal's electronic permittivity, and is half way between at 0.3 Å. Where a band edge is made of d levels whose shell isn't full, DD-RSH-CAM's gap can be far too wide: by 1 to 3 eV in the monoxides from MnO to NiO (Liu et al., 2020, J. Phys.: Condens. Matter 32, 015502). In our tests it is 0.7 eV too wide in TiO₂, whose shell is empty, and in LiCoO₂, whose cobalt has no moment, it is 6.5 eV where HSE06 gives 4.2.", "At each structure's end our DFT code searched for a lower electronic state, with the net spin free. The atoms were held in that search, so it can miss a state that is lower only once they have moved. For the states that count it found none more than 0.03 eV lower.", "With r²SCAN, VASP also relaxed the states that are stable or nearly so in a larger supercell, of 130 atoms whose images lie 12.6 Å apart, and corrected them likewise. That changed their energies by +0.15 eV at +2, +0.03 eV at +1 and +0.05 eV at 0. DD-RSH-CAM wasn't run in that cell, and its energies at those charges are given the same changes. Any other charge takes the change of the nearest one that was repeated without a trapped carrier. Where its own hole is spread and not trapped, that state takes the change of the one without it.", "As the Fermi level rises through the gap, the defect's charge goes from +2 to 0. (+2/0) lies 1.31 eV above the valence-band top and 3.01 eV below the conduction-band bottom. It takes more than one electron at once (negative U), and there the charge +1 lies 0.33 eV higher. No negative state was found to be stable in the gap.", "Counting from the valence-band top, the study from r²SCAN's energies, in HSE06's gap of 3.3 eV, has (+2/+1) unsettled at 0.56 eV; (+1/0) at 0.86 eV. That puts (+1/0) 2.45 eV below HSE06's conduction-band bottom. That study's energy at a charge of +1 isn't plain r²SCAN's, whose self-interaction tends to spread a carrier. The trapped hole's energy is taken from its orbital, as calculated in the same structure without that carrier.", "At a charge of 0, it has 4 O at 1.63 to 1.67 Å, where Ti had 5 O at 1.76 to 2.01 Å (of which 1 O is now 2.75 Å away), and lies 0.5 Å off the site. At a charge of +2, it has 5 O at 1.64 to 1.80 Å, where Ti had 5 O at 1.76 to 2.01 Å, and lies 0.5 Å off the site, and 2 O atoms have moved 0.7 Å towards the defect's site, and two O have formed a bond of 1.48 Å.", "The defect's own relaxation in DD-RSH-CAM gained 0.22 eV at +2, 0.54 eV at +1 and 0.26 eV at 0. With self-interaction taken out, the study in r²SCAN traps a hole 0.86 eV from the valence-band top, at a charge of +1. Methods can differ by half an eV or more on such a carrier, even on one structure.", "The following capture's numbers are only for information, and aren't settled, since one of its two states isn't counted as stable. At a charge of +2 the defect can capture an electron from the conduction-band bottom, which frees 2.68 eV. Its luminescence isn't settled, since with the atoms held the charge of +1 didn't stay on the defect, so these numbers are only for information. The atoms then move, by 3.3 amu^½ Å in mass-weighted distance, and give 2.78 eV to phonons, which is more than that, so it gives off no light. Of that relaxation, 0.19 eV is the correction for the cell's size, mostly for the ions' polarisation beyond it. The motion and its forces are only those within the cell. By the forces that set off that motion, the phonons' mean energy is 19 meV, and so the Huang–Rhys factor is 145. The two states' parabolas cross 0.00 eV up, which is the classical barrier to capture without light. Any error in DD-RSH-CAM's gap passes into these energies. This capture is at the level (+2/+1), 1.64 eV above the valence-band top and 2.68 eV below the conduction-band bottom. That isn't among the levels above, since the state at a charge of +1 misses being stable by 0.33 eV where it comes nearest. In that state, with one unpaired electron and 92% of the atoms' spin on two O, it has 5 O at 1.68 to 1.76 Å, where Ti had 5 O at 1.76 to 2.01 Å, and lies 0.3 Å off the site.", "In the study in r²SCAN, but for the move of the valence-band top to HSE06's, the last hole at a charge of +2 is bound hardly more deeply, if at all, than one that traps itself in the perfect crystal, which gains perhaps 0.20 eV with its self-interaction avoided. So it may belong or pass to the host, and that charge may not be stable.", "At a charge of +2, some of the holes are in a bond between the host's own O atoms. In DD-RSH-CAM the lowest such bond that we found in the perfect crystal, calculated likewise, has its own level (+2/0) 1.06 eV above the valence-band top. To move two of the defect's holes into one far away would cost 0.51 eV at +2."]}, "run_times": ["HSE06 single point, with a search for lower states, in our DFT code, 2 runs (60 atoms): 219 to 347 s each on 8 vCPUs (AMD EPYC).", "HSE06 relaxation, with a search for lower states, in our DFT code, 5 runs (60 atoms): 163 to 1,091 s each on 8 vCPUs (AMD EPYC).", "HSE06 band edges of the host in our DFT code (5 atoms): 8 s on 16 vCPUs (AMD EPYC).", "HSE06 relaxation of the host's own cell in our DFT code (5 atoms): 14 s on 8 vCPUs (AMD EPYC).", "HSE06 band edges of the host in our DFT code (5 atoms): 40 s on 8 vCPUs (Intel Xeon).", "DD-RSH-CAM single point, with a search for lower states, in our DFT code, 2 runs (60 atoms): 339 to 1,330 s each on 8 vCPUs (AMD EPYC, Intel Xeon).", "DD-RSH-CAM relaxation, with a search for lower states, in our DFT code, 5 runs (60 atoms): 299 to 2,564 s each on 8 vCPUs (AMD EPYC, Intel Xeon).", "DD-RSH-CAM band edges of the host in our DFT code (5 atoms): 9 s on 16 vCPUs (AMD EPYC).", "DD-RSH-CAM relaxation of the host's own cell in our DFT code (5 atoms): 21 s on 8 vCPUs (AMD EPYC).", "DD-RSH-CAM band edges of the host in our DFT code (5 atoms): 21 s on 8 vCPUs (AMD EPYC).", "HSE06 single point of a reference in our DFT code, 2 runs (2 atoms): 11 to 37 s each on 8 vCPUs (AMD EPYC).", "r²SCAN single point, with a search for lower states, in our DFT code, 4 runs (60 atoms): 29 to 63 s each on 8 vCPUs (AMD EPYC).", "r²SCAN single point of a reference in our DFT code, 2 runs (2 atoms): 3 to 6 s each on 8 vCPUs (AMD EPYC)."]}